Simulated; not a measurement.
{"material": "amorphous SiO₂/largely crystalline HfO₂ with an oxide layer of 50% Ga and 50% Sr", "family": "dipole layers between amorphous silica and largely crystalline hafnia", "design": {"dopant": "Sr", "codopant": "Ga", "share": 50}, "added_cations_1e14_per_cm2": {"Ga": 3.63, "Sr": 3.63}, "method": "Learned potentials made this structure. NEP89 quenched the two films, and PET-MAD relaxed them, and then, with every mass set to 25 u, melted the middle of the stack at 5000 K, held it at 3200 K for 4.5 ps, cooled it to 1400 K in 9 ps and then to 100 K, and relaxed it. r²SCAN at 500 eV (PAW, Γ point, dipole correction) then relaxed it for up to 12 steps, towards 0.12 eV/Å. Atoms tagged 0 stayed where the potentials put them, and those tagged 2 moved as one body. The undoped stacks' and crystalline oxides' values were calculated beforehand in the DFT code, with the same PAW files. A threshold shift is the vacuum step of a blank, which is the same stack with a layer of HfO₂, less this stack's.", "check_against_measurements": "This method missed its check: for six elements, differences between mean shifts were 0.32 V off, where 0.25 was allowed and predicting no change gives 0.44. That supports a large change's direction, and not its size. The other quantities are unchecked. No measured shift was compared for Ga. Measured with Sr alone, in other stacks: the most negative of five caps of unknown dose (Kirsch et al., Applied Physics Letters, 2008), whose shifts were 0.25 to 0.6 V in size (Sivasubramani et al., VLSI Symposium 2007).", "limits": "There is no silicon channel, gate metal or fixed charge, and the layer was put at the interface by hand. The potentials have no explicit long-range electrostatics. PET-MAD's energies favour large dipoles more than r²SCAN's do, so it probably exaggerates differences between layers. The slab's free faces can set its gap. The melt's height is fixed by an assumed volume for each oxide, which the added thickness mostly repeats.", "note": "This is one small glass. Its step scatters from glass to glass by 0.6 to 1.2 V, depending on the layer, so only the mean of many is a prediction. A state's shares are as the DFT code divides it among the atoms, and another division would give other shares.", "zero_of_the_shifts": "The blank only adds HfO₂ to HfO₂, which should shift nothing, yet its vacuum step lies 0.26 ± 0.05 V from that of the stack with no layer, for an unknown cause. So the zero of these shifts is unsure by about that much, and those from the blank were mostly more negative than the measured ones.", "threshold_shift_of_all_cells_V": {"mean": -0.615, "standard_error": 0.08, "cells": 128, "mean_from_the_stack_with_no_layer": -0.35}, "r2SCAN": {"vacuum_step_hafnia_less_silica_eV": -1.089, "slab_gap_eV": 4.213, "highest_filled_state_shares": {"O": 0.95, "Si": 0.01, "Hf": 0.0, "Ga": 0.03, "Sr": 0.01}, "lowest_empty_state_shares": {"O": 0.56, "Si": 0.03, "Hf": 0.24, "Ga": 0.12, "Sr": 0.06}, "threshold_shift_V": -0.752, "largest_force_left_eV_per_angstrom": 0.166, "dopants": {"Ga": {"effective_coordination_number": 3.8, "oxygen_bond_angstrom": 1.874, "share_of_its_oxygens_on_Si": 0.58, "share_of_its_oxygens_on_Hf": 0.25}, "Sr": {"effective_coordination_number": 5.85, "oxygen_bond_angstrom": 2.565, "share_of_its_oxygens_on_Si": 0.5, "share_of_its_oxygens_on_Hf": 0.5}}, "Si_O_Si_bridges": 42, "oxygens_on_one_Si": 12, "O_O_bonds": 0}, "structure_from_the_learned_potentials": {"cell_angstrom": [10.5, 10.5, 29.0], "elements": "O Si O Si O O Si Si O Si O Si O O O O Si O O O O Si Si O O O Si O O O O O Si O O O O Si O O O O Si O O Si Si Si O O O Si O O Si O O O O O O Si Si O O O O O Si Si Si Si O Hf O O Hf O O O Hf Hf O O O Hf O Hf O Hf O O Hf O O O O Hf O O O O O Hf Hf O O Hf Hf O O Hf Hf O Hf O O Hf O O O O O O O O Hf O Hf O Hf O O O O O O Hf O O O Hf Hf Hf O O O O Ga Sr O Ga Ga Sr Ga O O O O O Sr Sr", "tags": "001110000111110001010111100110010101011101101011111100110110000000000011112222222112121111212222121111112121222222222121111222211122121211112111111111111111111111", "positions_angstrom": [[10.264, 2.8, 5.463], [2.263, 7.018, 7.007], [2.341, 7.666, 17.748], [6.5, 5.434, 13.536], [3.682, 8.868, 10.213], [3.798, 2.827, 8.252], [10.419, 5.594, 7.502], [8.931, 3.667, 5.971], [3.517, 6.931, 6.004], [2.312, 6.304, 16.79], [5.676, 1.962, 9.661], [4.236, 2.67, 9.781], [10.154, 6.985, 13.29], [5.596, 10.243, 11.037], [2.628, 7.058, 8.587], [5.298, 7.05, 7.828], [6.586, 6.3, 8.42], [8.258, 4.558, 16.153], [7.691, 7.498, 8.485], [9.026, 6.644, 10.741], [1.378, 5.684, 6.824], [0.253, 0.709, 12.497], [4.284, 9.456, 11.577], [9.04, 2.715, 9.992], [0.604, 0.025, 11.076], [4.754, 1.205, 6.31], [3.985, 2.627, 6.648], [7.754, 0.585, 10.196], [1.491, 1.757, 12.763], [5.816, 10.239, 8.281], [1.142, 0.468, 6.093], [4.882, 8.434, 12.665], [9.658, 3.0, 8.533], [3.195, 10.357, 12.378], [2.437, 2.69, 6.099], [4.108, 2.275, 13.084], [10.167, 6.987, 8.279], [8.863, 6.895, 12.366], [4.364, 4.068, 10.526], [5.893, 10.454, 18.151], [7.506, 3.908, 5.185], [1.291, 8.093, 10.555], [6.219, 0.452, 9.697], [3.308, 9.922, 7.403], [9.406, 1.571, 12.263], [5.055, 7.336, 6.24], [0.506, 9.418, 9.931], [9.067, 7.493, 9.364], [6.092, 5.903, 9.918], [7.108, 2.48, 12.102], [9.464, 9.003, 9.731], [4.853, 5.536, 10.914], [1.452, 8.335, 6.499], [1.031, 9.946, 8.499], [2.751, 7.564, 10.069], [3.178, 1.787, 10.635], [5.306, 8.948, 6.017], [3.463, 6.41, 10.93], [8.026, 5.556, 12.921], [5.923, 6.235, 5.375], [10.247, 4.506, 8.685], [1.723, 9.815, 7.078], [6.281, 4.722, 5.946], [6.855, 5.044, 7.436], [4.933, 3.802, 6.018], [8.547, 2.899, 7.354], [9.44, 5.187, 6.281], [0.447, 2.175, 7.948], [0.943, 2.064, 6.378], [4.836, 10.209, 6.975], [3.018, 1.499, 12.24], [8.233, 1.855, 11.135], [3.776, 5.848, 16.21], [0.671, 9.168, 18.25], [0.694, 6.387, 23.752], [0.688, 8.828, 23.813], [9.443, 2.44, 23.39], [2.439, 6.436, 21.793], [4.189, 6.386, 23.75], [2.44, 1.188, 21.809], [2.439, 7.682, 23.382], [5.449, 6.917, 16.347], [2.461, 10.288, 18.157], [9.44, 9.161, 22.0], [4.179, 7.784, 19.582], [5.942, 2.44, 23.391], [4.17, 10.474, 20.134], [5.78, 1.333, 19.675], [0.408, 9.15, 16.172], [2.505, 6.527, 19.706], [5.937, 6.44, 21.792], [0.748, 2.494, 20.169], [0.692, 5.023, 22.275], [2.44, 3.906, 21.993], [7.691, 8.829, 23.815], [0.691, 3.585, 23.809], [7.727, 0.242, 20.07], [9.44, 7.684, 23.383], [6.622, 2.682, 18.485], [4.202, 5.363, 20.156], [9.654, 5.365, 18.205], [7.672, 5.258, 20.014], [6.184, 7.901, 17.99], [9.439, 6.704, 19.69], [4.19, 10.275, 22.291], [2.132, 5.238, 18.04], [9.443, 6.436, 21.796], [0.631, 3.848, 18.686], [7.692, 10.276, 22.293], [5.942, 3.911, 21.996], [7.692, 1.143, 23.768], [2.441, 2.438, 23.391], [0.69, 10.275, 22.292], [9.444, 3.906, 21.991], [7.694, 5.023, 22.272], [0.694, 1.141, 23.768], [4.189, 8.827, 23.811], [9.601, 1.251, 19.72], [4.192, 1.141, 23.766], [7.853, 9.463, 16.208], [4.133, 2.432, 19.472], [6.437, 6.637, 14.656], [9.344, 2.824, 18.49], [5.942, 9.165, 22.003], [7.694, 3.585, 23.806], [5.941, 1.192, 21.809], [5.94, 7.683, 23.382], [6.32, 3.98, 14.159], [7.737, 9.282, 18.414], [8.75, 1.318, 15.441], [4.19, 5.022, 22.274], [2.44, 9.161, 22.0], [0.767, 5.24, 20.211], [9.441, 1.187, 21.81], [9.345, 7.976, 18.062], [7.689, 6.388, 23.746], [0.69, 10.454, 20.074], [2.444, 1.356, 19.577], [0.754, 7.757, 19.767], [7.675, 7.863, 19.954], [4.19, 3.584, 23.807], [7.841, 4.216, 18.004], [4.209, 9.24, 18.194], [5.955, 6.535, 19.642], [7.965, 8.23, 12.554], [6.572, 0.216, 13.784], [9.512, 10.481, 18.16], [4.403, 8.583, 16.283], [9.653, 10.27, 15.52], [1.558, 8.24, 14.042], [5.758, 1.858, 15.557], [7.006, 0.548, 15.621], [5.832, 2.193, 13.65], [8.77, 3.331, 14.18], [6.536, 9.126, 13.003], [6.029, 5.429, 17.83], [1.218, 6.358, 15.663], [1.96, 2.545, 17.939], [0.053, 10.209, 13.739], [5.39, 5.674, 12.404], [4.391, 3.398, 17.223], [9.344, 6.747, 15.863]]}, "structure_after_r2SCAN": {"cell_angstrom": [10.5, 10.5, 29.0], "elements": "O Si O Si O O Si Si O Si O Si O O O O Si O O O O Si Si O O O Si O O O O O Si O O O O Si O O O O Si O O Si Si Si O O O Si O O Si O O O O O O Si Si O O O O O Si Si Si Si O Hf O O Hf O O O Hf Hf O O O Hf O Hf O Hf O O Hf O O O O Hf O O O O O Hf Hf O O Hf Hf O O Hf Hf O Hf O O Hf O O O O O O O O Hf O Hf O Hf O O O O O O Hf O O O Hf Hf Hf O O O O Ga Sr O Ga Ga Sr Ga O O O O O Sr Sr", "tags": "001110000111110001010111100110010101011101101011111100110110000000000011112222222112121111212222121111112121222222222121111222211122121211112111111111111111111111", "positions_angstrom": [[10.264, 2.8, 5.463], [2.263, 7.018, 7.007], [3.119, 7.658, 17.406], [6.686, 5.365, 13.355], [3.842, 8.824, 10.168], [3.798, 2.827, 8.252], [10.419, 5.594, 7.502], [8.931, 3.667, 5.971], [3.517, 6.931, 6.004], [3.077, 6.309, 16.438], [5.783, 2.029, 9.581], [4.305, 2.657, 9.758], [10.279, 6.897, 13.15], [5.615, 10.381, 11.008], [2.628, 7.058, 8.587], [5.298, 7.05, 7.828], [6.586, 6.3, 8.42], [8.756, 4.701, 15.916], [7.691, 7.498, 8.485], [9.187, 6.473, 10.606], [1.378, 5.684, 6.824], [0.394, 0.697, 12.41], [4.451, 9.434, 11.537], [9.056, 2.721, 9.999], [0.71, 0.112, 10.949], [4.754, 1.205, 6.31], [3.985, 2.627, 6.648], [7.822, 0.566, 10.125], [1.628, 1.734, 12.729], [5.816, 10.239, 8.281], [1.142, 0.468, 6.093], [4.966, 8.329, 12.564], [9.658, 3.0, 8.533], [3.278, 10.259, 12.343], [2.437, 2.69, 6.099], [4.266, 2.127, 13.13], [10.167, 6.987, 8.279], [8.991, 6.753, 12.213], [4.368, 4.061, 10.493], [6.709, 10.461, 17.71], [7.506, 3.908, 5.185], [1.409, 8.148, 10.598], [6.269, 0.491, 9.664], [3.308, 9.922, 7.403], [9.513, 1.52, 12.22], [5.055, 7.336, 6.24], [0.55, 9.407, 9.929], [9.079, 7.472, 9.355], [6.101, 5.9, 9.909], [7.196, 2.355, 12.134], [9.516, 8.954, 9.793], [4.866, 5.516, 10.891], [1.452, 8.335, 6.499], [1.031, 9.946, 8.499], [2.839, 7.579, 10.054], [3.323, 1.734, 10.647], [5.306, 8.948, 6.017], [3.488, 6.399, 10.934], [8.177, 5.356, 12.691], [5.923, 6.235, 5.375], [10.247, 4.506, 8.685], [1.723, 9.815, 7.078], [6.281, 4.722, 5.946], [6.855, 5.044, 7.436], [4.933, 3.802, 6.018], [8.547, 2.899, 7.354], [9.44, 5.187, 6.281], [0.447, 2.175, 7.948], [0.943, 2.064, 6.378], [4.836, 10.209, 6.975], [3.159, 1.412, 12.242], [8.315, 1.779, 11.114], [4.56, 5.836, 15.958], [1.485, 9.116, 17.913], [1.513, 6.299, 23.432], [1.508, 8.741, 23.494], [10.262, 2.353, 23.071], [3.258, 6.348, 21.473], [5.008, 6.298, 23.43], [3.259, 1.1, 21.489], [3.258, 7.594, 23.062], [6.234, 6.85, 16.17], [3.264, 10.257, 17.837], [10.259, 9.073, 21.68], [4.925, 7.715, 19.289], [6.761, 2.353, 23.071], [5.026, 10.381, 19.793], [6.592, 1.264, 19.345], [1.088, 9.124, 15.872], [3.293, 6.455, 19.384], [6.756, 6.352, 21.473], [1.544, 2.422, 19.84], [1.512, 4.935, 21.955], [3.259, 3.818, 21.674], [8.51, 8.741, 23.496], [1.51, 3.497, 23.49], [8.521, 0.163, 19.75], [10.259, 7.596, 23.064], [7.421, 2.652, 18.228], [4.991, 5.287, 19.847], [10.453, 5.305, 17.869], [8.493, 5.183, 19.719], [6.927, 7.887, 17.826], [10.28, 6.631, 19.394], [5.01, 10.187, 21.972], [2.85, 5.23, 17.679], [10.262, 6.348, 21.477], [1.416, 3.784, 18.362], [8.511, 10.189, 21.974], [6.761, 3.823, 21.676], [8.511, 1.055, 23.448], [3.26, 2.35, 23.072], [1.51, 10.187, 21.972], [10.263, 3.819, 21.672], [8.513, 4.935, 21.953], [1.513, 1.054, 23.448], [5.008, 8.739, 23.492], [10.395, 1.185, 19.391], [5.011, 1.053, 23.447], [8.535, 9.169, 15.989], [4.938, 2.349, 19.176], [6.77, 6.782, 14.256], [10.125, 2.78, 18.177], [6.761, 9.077, 21.684], [8.513, 3.498, 23.486], [6.76, 1.104, 21.489], [6.759, 7.595, 23.062], [6.454, 4.035, 14.198], [8.55, 9.174, 18.151], [9.126, 1.154, 15.374], [5.009, 4.934, 21.955], [3.259, 9.073, 21.681], [1.566, 5.158, 19.891], [10.26, 1.1, 21.491], [10.171, 7.924, 17.812], [8.508, 6.3, 23.426], [1.482, 10.389, 19.74], [3.241, 1.305, 19.252], [1.587, 7.691, 19.456], [8.518, 7.776, 19.69], [5.009, 3.496, 23.488], [8.598, 4.192, 17.789], [5.005, 9.199, 17.914], [6.723, 6.491, 19.389], [8.003, 8.028, 12.219], [6.785, -0.233, 13.865], [10.297, 10.436, 17.822], [5.27, 8.532, 16.04], [10.144, 10.148, 15.373], [1.899, 8.166, 13.561], [6.312, 1.78, 15.408], [7.426, 0.29, 15.522], [6.009, 2.122, 13.623], [8.886, 3.185, 14.128], [6.659, 8.605, 13.244], [6.768, 5.391, 17.64], [1.998, 6.371, 15.296], [2.772, 2.51, 17.631], [0.267, 10.077, 13.54], [5.448, 5.567, 12.368], [5.132, 3.409, 16.925], [10.111, 6.693, 15.643]]}, "run_times": ["melt and quench of 2 cells with the learned potential PET-MAD, 64 runs (162 atoms): 2,303 to 5,479 s each on 4 vCPUs (AMD EPYC, Intel Xeon).", "r²SCAN relaxation, 128 runs (162 atoms): 106 to 926 s each on 16 vCPUs (AMD EPYC, Intel Xeon).", "HSE06 single point, 4 runs (162 atoms): 407 to 569 s each on 16 vCPUs (AMD EPYC)."]}